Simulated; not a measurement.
{"formula": "FeTiO3", "space_group": "P1", "property": "how the gap and the moments change with volume and pressure", "method": {"name": "a calculation under pressure, starting from the crystal as relaxed in PBE+U (U = 3.5 eV on Fe)", "program": "our DFT code", "run_in": "PBE+U", "as_run": ["Our DFT code calculated the response to pressure, in PBE+U."], "in_general": "The crystal is held at 2% less and more volume, or 1% if its gap is narrow, with its shape and atoms relaxed, in the ground state's own method and magnetic order. The gap is that method's own, and not a hybrid's. No slope counts where the two sides differ widely, as when another band edge or spin state takes over. Our DFT code or VASP gives each cell's forces, stress, moments and levels. Our DFT code relaxes the atoms, and our own scripts do so for VASP, whose stress they correct for its cutoff. They also choose the cells and take differences."}, "values": {"gap's_slope_with_the_logarithm_of_the_volume_in_eV": 2.88, "gap's_slope_with_pressure_in_meV_per_GPa": -18.0, "least_direct_gap's_slope_with_the_logarithm_of_the_volume_in_eV": 2.81, "growth_of_the_moments_for_1%_more_volume_in_%": 0.07, "bulk_modulus_under_hydrostatic_pressure_in_GPa": 160}, "structure": {"cell": {"a": 5.111, "b": 5.142, "c": 5.577, "alpha": 63.35, "beta": 89.96, "gamma": 60.27}, "sites": [["Fe", "1a", 0, 0, 0], ["Fe", "1a", 0.2949, 0.4194, 0.8723], ["Ti", "1a", 0.5049, 0.9995, 0.5006], ["Ti", "1a", 0.7929, 0.4204, 0.3715], ["O", "1a", 0.0915, 0.2228, 0.2062], ["O", "1a", 0.2152, 0.1956, 0.6793], ["O", "1a", 0.4335, 0.4892, 0.1967], ["O", "1a", 0.5995, 0.5467, 0.6648], ["O", "1a", 0.7116, 0.8739, 0.2051], ["O", "1a", 0.8674, 0.9353, 0.6649]], "relaxed_in": "PBE+U (U = 3.5 eV on Fe)", "starting_structure": "a measured one from the Crystallography Open Database"}, "notes_on_the_results": {"notes": ["Our DFT code calculated the response to pressure, in PBE+U.", "Under pressure: with 2% less and more volume (steps of 0.02 in ln V), and the shape and atoms relaxed, in the same magnetic order, the pressure changes by +3.35 and −3.04 GPa, which is a bulk modulus of 160 GPa. Each 1% of volume changes a by 0.25%, b by 0.26% and c by 0.35%.", "The PBE+U gap changes by −56 meV when squeezed and by +59 meV when stretched, so dE/d ln V is 2.88 eV and dE/dP is −18.0 meV per GPa.", "The least direct gap changes by −55 meV when squeezed and by +58 meV when stretched, so its dE/d ln V is 2.81 eV and its dE/dP is −17.6 meV per GPa.", "The integral of the spin density's size, which is 0.78 μB per atom, changes by −0.15% when squeezed and by +0.14% when stretched, so d ln m/d ln V is 0.07."]}, "run_times": {"this_calculation": ["Our DFT code, PBE+U relaxation in a fixed cell, 9 runs (20 atoms, 196 k-points, spin-polarised): from 72 s (1 step) to 20 min (7 steps) on 16 vCPUs, summing to 75 min.", "Our DFT code, PBE+U single point with band energies, 3 runs (20 atoms, 196 k-points, spin-polarised): from 58 s to 96 s (both of those: bands at 96 k-points) on 16 vCPUs (AMD EPYC), summing to 3.8 min.", "Together these used 21 vCPU-hours."]}}